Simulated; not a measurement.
{"material": "amorphous Sn₃₈Zn₃₇In₂₅ oxide", "family": "amorphous oxide semiconductors", "design": {"base": "In", "second": "Zn", "second_percent": 37, "third": "Sn", "third_percent": 38, "fourth": null, "fourth_percent": 0}, "nominal_atomic_percent": {"In": 9.98, "O": 60.08, "Sn": 15.17, "Zn": 14.77}, "method": "One cell of this glass, which learned potentials quenched from the melt and DFT then relaxed. One cell's values scatter about the glass's. Springs kept the hot anions from pairing. So fast a quench leaves more disorder than a real glass has, and the composition may really crystallise or unmix. VASP then calculated the cells in r²SCAN+rVV10 at one k-point, without spin. A cell counts as relaxed if no force is over 0.15 eV/Å. A learned potential proposes how the ions follow a strain or a field, and directions in which it slides are pinned. That can leave one cell's modulus a fifth too high. The moduli are Voigt's averages, an upper bound. Neighbours are counted within 1.32 times the cation's usual distance to its three nearest anions, and their means are over the cations. The mean bond length averages each kind of bond's median. The formation energy is from the elements' crystals and molecules, whose runs had their own cutoff and k-meshes, with no correction. The electrons' responses are plain r²SCAN's. The spectrum is of independent electrons on a finer mesh, with the empty bands raised by HSE06's shift. Tauc's line is fitted where α is 30,000 to 200,000 per cm, and no gap is given where it ends well below the cells' lowest transitions. The index is at 633 nm, from ε∞ in a finite field, with that spectrum's dispersion.", "check_against_measurements": {"summary": "Against measurements on dense films and bulk glasses of oxides and oxynitrides, this method's mean error, and its root-mean-square error in a change, were: density 1% low and 5% (45 cases); Young's modulus 18% low and 21% (29 cases); index 1% high and 3% (34 cases); dielectric constant κ 3% low and 37% (76 cases); Tauc gap 13% low and 23% (31 cases, and 1 with no value). Over amorphous materials of all sorts, they were 1% high and 2% for 50 bond lengths, and 1% high and 13% for 53 coordination numbers. No formation energy or thermal conductivity was compared.", "properties": {"density": {"bar": "met", "least_change_taken_as_resolved": "12%"}, "Young's modulus": {"bar": "missed, with an error in a change of 21% (23% among films), against a bar of 11% and 64% for predicting no change", "least_change_taken_as_resolved": "26%"}, "refractive index": {"bar": "missed, with an error in a change of 4.1% among films, against a bar of 3.5% and 19% for predicting no change", "least_change_taken_as_resolved": "7%"}, "dielectric constant κ": {"bar": "missed, with an error in a change of 37% (45% among films), against a bar of 15% and 90% for predicting no change", "least_change_taken_as_resolved": "57%"}, "mean bond length": {"bar": "missed, with an error in a change of 2.7% among films, against a bar of 2% and 22% for predicting no change", "least_change_taken_as_resolved": "4%"}, "mean coordination number": {"bar": "missed, with an error in a change of 13% (15% among films), against a bar of 10% and 69% for predicting no change", "least_change_taken_as_resolved": "17%"}}}, "atoms_in_the_cell": {"In": 10, "O": 62, "Sn": 16, "Zn": 15}, "density_g_per_cm3": 6.45, "youngs_modulus_gpa": 110.7, "mean_coordination": 5.39, "mean_bond_length_angstrom": 2.082, "formation_energy_ev_per_atom": -1.711, "bulk_modulus_gpa": 111.904, "shear_modulus_gpa": 41.457, "failures": [], "structure_from_the_learned_potential": {"cubic_cell_side_angstrom": 10.899, "positions_angstrom": {"In": [[6.138, 5.844, 5.092], [6.875, 0.058, 9.003], [0.715, 7.92, 7.353], [6.092, 2.604, 4.155], [3.956, 5.901, 2.819], [2.574, 6.678, 10.357], [4.84, 8.427, 10.508], [8.428, 3.076, 10.43], [9.143, 4.177, 4.317], [8.837, 1.328, 2.563]], "O": [[0.26, 4.142, 8.93], [9.729, 4.401, 0.559], [8.867, 5.932, 9.055], [4.973, 6.849, 6.565], [0.578, 9.838, 8.406], [7.337, 3.757, 5.723], [6.375, 7.144, 9.841], [1.456, 5.876, 7.117], [1.177, 5.581, 0.481], [7.842, 3.045, 3.066], [0.068, 10.102, 0.869], [8.099, 8.325, 2.185], [1.334, 3.618, 5.051], [6.019, 9.373, 7.571], [2.548, 4.185, 2.679], [9.567, 7.271, 0.384], [7.477, 6.432, 6.667], [10.313, 0.328, 3.624], [0.061, 7.791, 5.138], [3.73, 7.596, 8.731], [5.254, 10.367, 10.125], [4.598, 3.821, 0.732], [1.928, 2.709, 7.47], [6.738, 1.515, 10.64], [5.051, 1.706, 2.584], [3.898, 2.316, 9.15], [4.355, 6.591, 0.723], [1.579, 0.532, 5.664], [4.207, 1.875, 5.16], [7.75, 8.844, 4.969], [2.33, 9.598, 3.613], [6.107, 1.408, 7.398], [3.035, 6.038, 4.927], [9.498, 8.14, 7.379], [5.086, 9.336, 1.701], [0.742, 7.344, 9.431], [8.167, 6.17, 4.107], [5.316, 10.04, 4.572], [2.094, 1.334, 3.038], [2.363, 7.231, 2.584], [9.378, 1.507, 0.518], [9.807, 5.211, 6.144], [5.046, 4.441, 3.955], [6.704, 4.191, 9.743], [10.004, 2.528, 5.881], [8.313, 0.12, 7.353], [10.346, 5.578, 2.952], [8.386, 9.6, 9.859], [1.448, 1.175, 9.545], [3.668, 0.874, 0.66], [8.614, 3.031, 8.312], [3.119, 4.971, 9.215], [7.446, 1.065, 4.993], [3.49, 0.11, 7.733], [5.507, 7.203, 3.56], [2.736, 8.838, 0.066], [7.117, 5.464, 1.589], [4.224, 4.089, 6.692], [7.293, 10.756, 2.169], [10.54, 2.922, 3.054], [1.552, 2.867, 0.594], [2.463, 8.45, 6.324]], "Sn": [[5.62, 0.395, 1.141], [3.305, 2.501, 1.805], [9.042, 7.278, 5.621], [10.498, 5.763, 10.114], [0.482, 4.092, 6.817], [8.1, 2.09, 6.654], [0.585, 4.277, 1.883], [8.749, 6.421, 2.051], [6.469, 8.926, 3.23], [3.443, 5.867, 7.297], [5.864, 5.411, 0.129], [6.759, 10.326, 5.947], [1.973, 7.704, 4.508], [0.604, 1.783, 4.494], [4.114, 2.076, 7.144], [2.031, 3.211, 9.464]], "Zn": [[0.873, 10.452, 2.632], [9.585, 9.893, 8.238], [1.469, 0.503, 7.565], [3.35, 0.373, 9.718], [3.265, 0.241, 4.508], [8.271, 4.871, 7.583], [3.231, 3.983, 4.865], [6.279, 7.391, 7.854], [0.93, 9.21, 10.256], [3.133, 8.935, 1.972], [8.319, 7.652, 9.662], [3.955, 9.114, 7.336], [9.069, 9.429, 0.867], [5.386, 2.818, 10.124], [0.261, 1.111, 0.111]]}}, "structure_relaxed_by_dft": {"cubic_cell_side_angstrom": 10.893, "positions_angstrom": {"In": [[6.125, 5.84, 5.095], [6.871, 0.059, 9.0], [0.714, 7.914, 7.353], [6.089, 2.605, 4.154], [3.944, 5.898, 2.815], [2.569, 6.677, 10.347], [4.84, 8.425, 10.502], [8.424, 3.064, 10.43], [9.141, 4.177, 4.316], [8.828, 1.316, 2.575]], "O": [[0.263, 4.138, 8.925], [9.722, 4.391, 0.562], [8.866, 5.93, 9.043], [4.967, 6.861, 6.558], [0.582, 9.826, 8.402], [7.339, 3.756, 5.738], [6.37, 7.142, 9.834], [1.453, 5.875, 7.114], [1.188, 5.558, 0.469], [7.838, 3.046, 3.067], [0.072, 10.093, 0.883], [8.083, 8.32, 2.174], [1.332, 3.625, 5.046], [6.016, 9.374, 7.566], [2.546, 4.186, 2.678], [9.571, 7.261, 0.388], [7.471, 6.435, 6.664], [10.305, 0.323, 3.64], [0.054, 7.782, 5.12], [3.725, 7.591, 8.724], [5.254, 10.365, 10.12], [4.593, 3.814, 0.727], [1.951, 2.734, 7.457], [6.744, 1.513, 10.642], [5.044, 1.705, 2.586], [3.895, 2.308, 9.152], [4.345, 6.589, 0.724], [1.59, 0.54, 5.661], [4.213, 1.884, 5.158], [7.736, 8.84, 4.965], [2.338, 9.585, 3.616], [6.107, 1.412, 7.401], [3.028, 6.036, 4.922], [9.494, 8.143, 7.373], [5.076, 9.33, 1.7], [0.737, 7.34, 9.43], [8.155, 6.166, 4.098], [5.295, 10.04, 4.579], [2.092, 1.33, 3.04], [2.339, 7.219, 2.569], [9.376, 1.503, 0.534], [9.803, 5.217, 6.138], [5.048, 4.441, 3.944], [6.7, 4.19, 9.725], [10.006, 2.522, 5.891], [8.314, 0.122, 7.35], [10.349, 5.588, 2.947], [8.376, 9.6, 9.86], [1.441, 1.178, 9.524], [3.655, 0.867, 0.665], [8.628, 3.016, 8.319], [3.129, 4.967, 9.211], [7.447, 1.066, 4.989], [3.494, 0.114, 7.714], [5.496, 7.202, 3.561], [2.741, 8.854, 0.05], [7.113, 5.467, 1.56], [4.25, 4.098, 6.69], [7.272, 10.752, 2.188], [10.53, 2.921, 3.052], [1.544, 2.852, 0.595], [2.458, 8.442, 6.313]], "Sn": [[5.61, 0.394, 1.142], [3.299, 2.498, 1.806], [9.036, 7.275, 5.619], [10.49, 5.754, 10.11], [0.479, 4.091, 6.814], [8.102, 2.085, 6.658], [0.585, 4.274, 1.883], [8.739, 6.419, 2.05], [6.457, 8.925, 3.226], [3.442, 5.866, 7.289], [5.844, 5.407, 0.114], [6.754, 10.323, 5.943], [1.964, 7.697, 4.497], [0.605, 1.785, 4.495], [4.112, 2.082, 7.143], [2.034, 3.209, 9.461]], "Zn": [[0.88, 10.456, 2.638], [9.584, 9.89, 8.241], [1.465, 0.485, 7.559], [3.343, 0.354, 9.712], [3.287, 0.226, 4.515], [8.251, 4.863, 7.581], [3.233, 3.971, 4.863], [6.277, 7.394, 7.849], [0.924, 9.208, 10.256], [3.113, 8.931, 1.958], [8.317, 7.649, 9.664], [3.96, 9.108, 7.315], [9.073, 9.427, 0.871], [5.39, 2.807, 10.111], [0.27, 1.111, 0.12]]}}, "run_times": ["melt and quench on the learned potential PET-MAD-S 1.6 (with VASP's single points, to correct its pressure), 6 runs (98 to 103 atoms): 2,152 to 4,058 s each on 16 vCPUs (AMD EPYC, Intel Xeon).", "r²SCAN+rVV10 relaxation in VASP, 6 runs (98 to 103 atoms): 667 to 4,231 s each on 16 vCPUs (AMD EPYC, Intel Xeon).", "r²SCAN response to a field in VASP, 4 runs (98 to 100 atoms): 2,869 to 4,040 s each on 16 vCPUs (AMD EPYC).", "r²SCAN response to a field in VASP (again, by damped steps, as the Born charges had missed their sum rule) (100 atoms): 8,567 s on 16 vCPUs (AMD EPYC).", "r²SCAN+rVV10 force constants in VASP, 4 runs (98 to 100 atoms): 1,500 to 4,390 s each on 16 vCPUs (AMD EPYC, Intel Xeon).", "r²SCAN+rVV10 elastic constants in VASP, 6 runs (98 to 103 atoms): 2,606 to 3,869 s each on 16 vCPUs (AMD EPYC, Intel Xeon).", "HSE06 levels in VASP, 4 runs (98 to 100 atoms): 355 to 494 s each on 16 vCPUs (AMD EPYC).", "r²SCAN optical spectrum in VASP, 4 runs (98 to 100 atoms): 2,055 to 2,868 s each on 16 vCPUs (AMD EPYC)."]}